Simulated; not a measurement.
{"subject": "Diffusion of one Y adatom on Mo(110)", "series": ["Adatoms on Mo(110), in which the adatom changes", "Y adatoms on metals' bcc (110) faces, in which the substrate's metal changes"], "substrate": "The cell has Mo₆₄ and one adatom, in 10.89 × 10.89 Å at 109°, and is 22.2 Å high. It was cut from the bcc crystal (a = 3.143 Å in r²SCAN+rVV10), with close-packed rows along x, and its lowest 32 atoms are held. The clean slab was relaxed in each semilocal method, also from one random shake, which found nothing lower by over 0.02 eV. No other reconstruction was tried, whatever the real face does.", "method": {"r²SCAN+rVV10": "Plane-wave PAW in the DFT code, with a cutoff of 450 eV (the middle of a smooth one), 3 × 3 k-points centred on Γ, Gaussian smearing of 0.15 eV extrapolated to zero, and a dipole correction. Spin is collinear, with a free moment. Each site and saddle is converged to 0.03 eV/Å on DFT's own forces, and each saddle's DFT curvature along its path is negative or nearly zero, unless a doubt says otherwise. Forces had an SCF tolerance of 1e-6 eV an atom, which is looser than the default. Each energy had the default, and the program's search for lower electronic states.", "PBEsol": "Converged in the same way at its own lattice constant (-0.4%), with a cutoff of 420 eV. Its points began at r²SCAN+rVV10's, and it had no search of its own for other sites or paths.", "RPBE": "Converged in the same way at its own lattice constant (+1.0%), with a cutoff of 420 eV. Its points began at r²SCAN+rVV10's, and it had no search of its own for other sites or paths.", "search": "The learned potential PET-MAD-S v1.6.0 and then PET-OMAD-S v1.0.0, corrected to this case's 11 r²SCAN+rVV10 points, proposed the structures. From 6 unlike places it found 1 site and traced 2 paths between sites, and 4 exchanges with one surface atom, of which DFT followed the lowest if it came within about 0.6 eV of the hops. Every energy here is DFT's, but which sites a saddle joins, and the stability of each point in other directions, rest on that corrected potential. An exchange that DFT didn't follow can still end far below the adatom's lowest site.", "left_out": "The energies have no zero-point or thermal part, and no spin–orbit coupling. The cell is neutral, and the surface has no defects but those named."}, "known_errors": ["Against 87 measured barriers on flat faces, mostly of metals, r²SCAN+rVV10's median error is 26% (0.08 eV), more often too high than too low, which misses our mark of 20%. Between cases that share an adatom or a substrate and differ by over 0.1 eV, it has the right order in 169 of 186 pairs, with a mean error of 47% of the mean difference. The measurements have errors too, and those of different laboratories sometimes differ severalfold. On the 67 that all three have, the median errors are 25% in r²SCAN+rVV10, 26% in PBEsol and 19% in RPBE.", "Against 26 measured adsorption energies of metal atoms, nearly all on metals, r²SCAN+rVV10's median error is 26% (0.53 eV; always guessing the measured median gives 15%), and it binds too strongly in 21. That misses our mark of 10%.", "A harder search from other starts, begun on another potential, was made for 24 random cases of this sort. It changed none of 31 barriers by over 0.03 eV, and 2 more had a value in only one of the searches. Rearranged structures are only met by chance, and it met one over 0.1 eV below the usual search's lowest in 1 of those cases. In one its lowest site was 1.6 eV (20%) higher.", "In 15 random cases on flat metals, two more layers with a finer k-mesh and more vacuum changed barriers by a mean of 0.01 eV (2% of their mean size) and at most 0.03 eV, and adsorption energies by a mean of 0.04 eV (1% or less of their mean size) and at most 0.14 eV. In 1 case the larger cell gave no barrier. In one more the two cells' lowest sites were unlike structures, 2.8 eV apart.", "In 11 random cases on flat metals, a wider cell changed barriers by a mean of 0.01 eV (3% of their mean size) and at most 0.07 eV, and adsorption energies by a mean of 0.04 eV (1% of their mean size) and at most 0.11 eV. In one more the two cells' lowest sites were unlike structures, 1.1 eV apart."], "meanings": "An adsorption energy is from the clean slab and the free atom, and is negative where the atom binds. A barrier for hopping is the highest saddle on the lowest route that was found from the adatom's lowest site to a copy of it, less that site's energy. A structure counts as rearranged, and not as a site, if an atom of the slab has left its place, or if the adatom lies over 2 Å below where it would touch the slab from above (by covalent radii).", "energies_eV": {"barrier for hopping, in the easiest direction": {"r²SCAN+rVV10": 0.188, "PBEsol": 0.195, "RPBE": 0.187}, "adsorption energy": {"r²SCAN+rVV10": -5.169, "PBEsol": -5.4, "RPBE": -4.46}}, "agreement_between_methods": ["The barrier for hopping spans 0.008 eV among these 3 methods, or 4% of their mean size.", "The adsorption energy spans 0.940 eV among these 3 methods, or 19% of their mean size.", "They agree on the sign of each energy that more than one of them gives."], "rates_per_second": {"about": "At 25, 100, 250 and 400 °C, for crossing one copy of that saddle from the site that its barrier counts from, by transition-state theory with no tunnelling or recrossing. Every method takes r²SCAN+rVV10's prefactors, which treat the adatom alone, on a held slab, as a quantum harmonic oscillator. The prefactors haven't been checked against measurements, and an error of 0.1 eV in a barrier changes a rate 49-fold at 25 °C and 5.6-fold at 400 °C.", "hopping, in the easiest direction": {"prefactor": "1.5e12, 1.5e12, 1.5e12, 1.5e12 (from vibrations of 1.6, 1.8 and 5.2 THz at the site, and 1.9 and 5.1 THz across the saddle)", "r²SCAN+rVV10": "9.8e8, 4.2e9, 2.3e10, 5.7e10", "PBEsol": "7.4e8, 3.4e9, 1.9e10, 5.1e10", "RPBE": "1.0e9, 4.4e9, 2.3e10, 5.8e10", "fastest_over_slowest": "1.4, 1.3, 1.2, 1.1"}}, "routes_in_r²SCAN+rVV10": {"barrier for hopping, in the easiest direction": "Routes of this height span the whole plane. On the corrected potential one of them has 1 move, of 2.7 Å, and advances by (0.9, -2.6) Å."}, "sites_and_saddles_in_r²SCAN+rVV10": {"lowest site": {"place": "a long bridge (the lattice's own site)", "nearest_neighbours_A": "2 Mo at 2.84, 2 Mo at 3.17", "height_over_the_clean_slab's_outermost_atom_A": 2.33, "most_displaced_atom_of_the_slab": "Mo, by 0.04 Å", "adatom's_Bader_charge_e": 1.22, "adatom's_Hirshfeld_moment_muB": 0.0, "change_in_the_work_function_eV": -1.17, "atoms_around_the_adatom_A": "Y 0.00 0.00 0.00; Mo 0.92 1.30 -2.34; Mo -0.92 -1.30 -2.34; Mo -1.80 1.27 -2.29; Mo 1.80 -1.27 -2.29; Mo -0.03 3.85 -2.30; Mo 3.64 1.25 -2.30; Mo -3.64 -1.25 -2.30; Mo 0.03 -3.85 -2.30; Mo 0.00 0.00 -4.50"}, "saddle of the hop": {"energy_over_the_lowest_site_eV": 0.188, "place": "a short bridge", "nearest_neighbours_A": "2 Mo at 2.77", "height_over_the_clean_slab's_outermost_atom_A": 2.32, "most_displaced_atom_of_the_slab": "Mo, by 0.10 Å", "adatom's_Bader_charge_e": 1.22, "adatom's_Hirshfeld_moment_muB": 0.0, "change_in_the_work_function_eV": -1.15, "adatom's_rough_share_of_the_motion_along_the_path": 0.98, "atoms_around_the_adatom_A": "Y 0.00 0.00 0.00; Mo -0.44 1.37 -2.37; Mo 0.43 -1.37 -2.37; Mo 2.24 1.25 -2.27; Mo -2.25 -1.25 -2.27; Mo 3.13 -1.28 -2.27; Mo -3.15 1.28 -2.27"}}, "clean_surface": {"work_function_eV": {"r²SCAN+rVV10": 4.75, "PBEsol": 4.72, "RPBE": 4.43}, "top_layer's_d_band_centre_from_the_Fermi_level_eV": {"r²SCAN+rVV10": {"Mo": -0.22}}}, "free_atom": {"moment_muB": {"r²SCAN+rVV10": 1.0, "PBEsol": 1.0, "RPBE": 1.0}}, "run_times": ["r²SCAN+rVV10 relaxation of a bulk metal in the DFT code (1 atoms): 9 s on 8 vCPUs (AMD EPYC).", "r²SCAN+rVV10 relaxation of a clean slab (64 atoms): 388 s on 16 vCPUs (AMD EPYC).", "search for sites and paths on the learned potential PET-MAD-S v1.6.0 (65 atoms): 222 s on 8 vCPUs (AMD EPYC).", "r²SCAN+rVV10 single points that steer the search in the DFT code, 4 runs (65 atoms): 114 to 1,202 s each on 16 vCPUs (AMD EPYC, Intel Xeon, Intel Xeon 6975P-C).", "search for sites and paths on the learned potential PET-OMAD-S v1.0.0, corrected to the DFT points so far, 3 runs (65 atoms): 93 to 284 s each on 8 vCPUs (AMD EPYC).", "r²SCAN+rVV10 points that settle a minimum, and its search for lower states, in the DFT code (65 atoms): 657 s on 16 vCPUs (AMD EPYC).", "r²SCAN+rVV10 points that settle a saddle, and its search for lower states, in the DFT code (65 atoms): 2,267 s on 16 vCPUs (Intel Xeon).", "r²SCAN+rVV10 single point of a clean slab, with the search for lower states, in the DFT code (64 atoms): 391 s on 16 vCPUs (AMD EPYC).", "r²SCAN+rVV10 states of a free atom in the DFT code (1 atoms): 132 s on 8 vCPUs (Intel Xeon).", "r²SCAN+rVV10 single points for the adatom's vibrations in the DFT code, 2 runs (65 atoms): 331 to 335 s each on 16 vCPUs (Intel Xeon 6975P-C).", "PBEsol relaxation of a bulk metal in the DFT code (1 atoms): 7 s on 8 vCPUs (AMD EPYC).", "PBEsol relaxation of a clean slab, 2 runs (64 atoms): 19 to 195 s each on 16 vCPUs (AMD EPYC).", "PBEsol single point of a clean slab, with the search for lower states, in the DFT code (64 atoms): 199 s on 16 vCPUs (AMD EPYC).", "PBEsol states of a free atom in the DFT code (1 atoms): 35 s on 8 vCPUs (Intel Xeon).", "PBEsol points that settle a minimum, and its search for lower states, in the DFT code (65 atoms): 370 s on 16 vCPUs (AMD EPYC).", "PBEsol points that settle a saddle, and its search for lower states, in the DFT code (65 atoms): 663 s on 16 vCPUs (Intel Xeon).", "RPBE relaxation of a bulk metal in the DFT code (1 atoms): 7 s on 8 vCPUs (AMD EPYC).", "RPBE relaxation of a clean slab, 2 runs (64 atoms): 21 to 323 s each on 16 vCPUs (AMD EPYC).", "RPBE single point of a clean slab, with the search for lower states, in the DFT code (64 atoms): 215 s on 16 vCPUs (AMD EPYC).", "RPBE states of a free atom in the DFT code (1 atoms): 20 s on 8 vCPUs (AMD EPYC).", "RPBE points that settle a minimum, and its search for lower states, in the DFT code (65 atoms): 387 s on 16 vCPUs (AMD EPYC).", "RPBE points that settle a saddle, and its search for lower states, in the DFT code (65 atoms): 825 s on 16 vCPUs (Intel Xeon)."]}